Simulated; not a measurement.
{"formula": "Ni3Cu4Zn", "space_group": "C2/m", "property": "magnetic ground state among collinear orders", "method": {"name": "r²SCAN", "program": "dft", "known_error": "On metals of V to Ni other than oxides and halides in our tests, it told rightly whether a magnet has a net moment or is an antiferromagnet in 82 of 96, made strong magnets' net moments 14% too large on average, and gave moments to 13 of 22 that have no magnetic order. Its competing phases and elements may have used any of our builds. Put on one zero, their energies agreed within 0.13 meV per atom in nine of ten, but about one magnetic run in fifty ended in another state."}, "notes": ["The moments are spins alone, and a site's is that within a sphere whose radius is about 0.4 of its atom's shortest bond.", "A label such as Ni1 counts that element's sites, in the structure's order.", "Plain r²SCAN's moments in the antiferromagnetic metals that we tested were about right where the measured ones are large, but 1 to 2 μB too high where those are about 2 μB or less. Plain r²SCAN also gives moments, small or large, to many metals that have no magnetic order."], "caution": "Some of these results are doubtful; see the notes after them.", "structure": {"cell": {"a": 16.433, "b": 2.524, "c": 4.33, "beta": 94.83}, "sites": [["Ni", "2a", 0, 0, 0], ["Ni", "4i", 0.377, 0, 0.125], ["Cu", "4i", 0.1266, 0, 0.3716], ["Cu", "4i", 0.2484, 0, 0.7528], ["Zn", "2d", 0, 0.5, 0.5]], "relaxed_in": "r²SCAN", "starting_structure": "a calculated one from the Alexandria database"}, "values": {"magnetic_order": "antiferromagnetic", "kind_of_order_is_decided_in_this_method": false, "net_moment_μB_per_formula_unit": 0.0, "site_moments_μB": {"Ni1": [0.3, -0.3], "Ni2": [0.23, -0.23]}, "list_of_orders": [{"order": "spins opposed in none of the Ni1–Ni2 pairs at 4.32 Å, none at 4.35 Å and all of the Ni2–Ni2 pairs at 4.40 Å", "energy_meV_per_magnetic_atom": -2.2}, {"order": "the ground state's order (spins opposed in all of the Ni1–Ni2 pairs at 4.32 Å, none at 4.35 Å and all of the Ni2–Ni2 pairs at 4.40 Å)", "energy_meV_per_magnetic_atom": -2.2}, {"order": "spins opposed in all of the Ni1–Ni2 pairs at 4.32 Å, none at 4.35 Å and none of the Ni2–Ni2 pairs at 4.40 Å", "energy_meV_per_magnetic_atom": -0.6}, {"order": "no moments", "energy_meV_per_magnetic_atom": 0}]}, "ground_state": {"method": "r²SCAN", "program": "dft", "energy_above_hull_meV_per_atom": 39}, "notes_on_the_results": {"notes": ["By their coarse meshes of k-points, the list's energies can be several meV off.", "The magnetic order is undecided, since the lowest states are too close to rank with confidence. One of them has a net moment of 0.5 μB per formula unit, and the values are for another. Spins are parallel out to 4.27 Å, and opposed in all of the Ni1–Ni2 pairs at 4.33 Å and in all of the Ni1–Ni1 pairs at 4.33 Å. Only some starts reach its moments, and DFT often gives such a metal moments that the real one lacks, so this one's may not be real.", "This is the lowest state found from 14 collinear starts. The list's distances and energies, per Ni, are from rougher runs with fewer k-points, on the structure relaxed from parallel spins. With the two compared states relaxed and with the full k-points, this state lies 1.1 meV per Ni below parallel spins."]}}